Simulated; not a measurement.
{"step": "CH2CHCH2* → CH2CCH2* + H*", "face": "Mo(111)", "about": "Part of a network of reactions for the thermal atomic layer deposition of Mo on itself. The slab was cut from the crystal at rev-vdW-DF2's lattice (a = 3.149 Å), and is 9.7 Å thick, with its lowest 50% of atoms held. In rev-vdW-DF2 its surface energy is 8% above that of the lowest face that was tried, (110). In rev-vdW-DF2's tests of this slab with Cl, CO and an adatom, a finer k-mesh than the energies' moved an energy of adsorption by up to 0.03 eV (1.5%), a wider cell (where the site was the same) by 0.010 eV (0.6%), and more held layers by 0.06 eV (3.7%), where the percentages are of those energies' mean size.", "method": "Plane-wave PAW DFT in our DFT code. rev-vdW-DF2 made the structures and vibrations, from starts that learned potentials proposed, and r²SCAN+rVV10, optB88-vdW and RPBE are single points on those structures. optB88-vdW is close kin to rev-vdW-DF2, so their agreement shows little, and RPBE has no dispersion, so it binds large fragments too weakly. A star marks what is adsorbed. Each fragment is alone in its cell on a clean face, where a film that grows is crowded and rough. Energies are electronic, with no zero-point energy unless they say so. The slab is Mo84, with its lowest 42 atoms held, in a cell of 1.20 nm² by 25 Å, with a dipole correction. Its k-mesh is 2×2 shifted for structures and 3×3 shifted for energies, which are extrapolated from a Gaussian smearing of 0.2 eV. Each energy had a search for lower electronic states. rev-vdW-DF2's also tested for a magnet, and the other methods have spin only where it found one. Wavenumbers are with the slab held still, so by the reduced mass the stretch of a bond to one of its atoms is too low, by up to about half where that atom is much the lighter. Reactants and products are each at their lowest found, and apart, from runs that aren't among those timed here. Atoms count as bonded within 1.22 times the sum of their covalent radii plus 0.1 Å, and hollows of different stacking aren't told apart.", "search": "The learned potential PET-MAD began 18 scans and 40 guesses with the bonds half made, and refined the lowest, which it also tried at 24 other places. Another learned potential climbed from 32 copies of the lowest tops. DFT tried 3 of the lowest paths, and a lower one may exist. Moves between sites and conformers are taken to be faster than the step. One calculator jumped between all these structures, which is the likely cause of any warning on its trajectory's energy.", "known_errors": ["Against 15 barriers of small molecules on Ru, Rh, Ir and NiAl, derived from measurements (three are those of functionals that match molecular beams, one of them RPBE), the mean absolute error was 0.41 eV (46% of the mean size) in rev-vdW-DF2, 0.50 (55%) in r²SCAN+rVV10, 0.35 (39%) in optB88-vdW and 0.16 (18%) in RPBE. On average rev-vdW-DF2 put the 7 from the gas 0.56 eV (77%) too low, the 5 splittings on the surface 0.29 eV (31%) too low and the 3 recombinations 0.28 eV (22%) too high. In rev-vdW-DF2, 29 differences between them of over 0.2 eV (0.87 on average) were 58% off, and 86% had the right sign. So rev-vdW-DF2 missed our pass mark (0.2 eV and 25%, with differences under 50% off and 85% right in sign). RPBE met it. Trends between faces are barely tested. No measured case had a halogen, a precursor or a large ligand, or was on Mo or a silicide.", "A random 162 steps were searched again on PET-MAD alone, about three times as hard and from another seed. In rev-vdW-DF2 its top was over 0.1 eV lower (about 14% of a typical barrier) in 24, and that much higher in 11. Only 10 of the lower ones were converged saddles that lead to the products, and those were at most 0.5 eV lower.", "As a test of the program alone, VASP made r²SCAN+rVV10 single points on the same structures for 1099 steps of smaller fragments without spin. Its barriers differed from our DFT code's by a mean 0.004 eV (0.6% of their mean size), and by at most 0.03."], "outcome": "The top is a saddle that was converged on DFT's forces, with a negative curvature along its mode. DFT relaxations from its two sides gave the structures before and after it. Those could stop at 0.05 eV/Å, so either may be a shelf and no true minimum.", "top_above_the_reactants_eV": {"rev-vdW-DF2": 0.75, "r²SCAN+rVV10": 0.8, "optB88-vdW": 0.81, "RPBE": 0.82, "range": "0.07 eV, 9% of their mean size (0.06 eV without RPBE)"}, "reaction_energy_eV": {"rev-vdW-DF2": -0.09, "r²SCAN+rVV10": -0.12, "optB88-vdW": -0.06, "RPBE": -0.01, "range": "0.11 eV, of values near zero (0.06 eV without RPBE)", "signs": "too near zero to tell"}, "rates": {"about": "By transition-state theory, at kT/h over the highest in free energy of the top and the two sides, with no tunnelling, diffusion or count of equivalent paths. Where two fragments meet, a constant is per site, and is to be multiplied by both coverages. The adsorbate's atoms vibrate harmonically on a rigid slab, with imaginary modes and those under 50 cm⁻¹ raised to that, which understates the entropy of what is loosely bound.", "°C": [200, 300, 400], "forward": {"rev-vdW-DF2_zero_point_change_to_the_top_eV": -0.17, "rev-vdW-DF2_prefactor_over_the_top_at_300_°C_per_s": "3.0e+12", "log10_rate_constant_per_s": {"rev-vdW-DF2": [6.2, 7.4, 8.2], "r²SCAN+rVV10": [5.6, 6.9, 7.8], "optB88-vdW": [5.6, 6.8, 7.7], "RPBE": [5.5, 6.7, 7.6], "range": [0.7, 0.7, 0.6], "range_without_RPBE": [0.6, 0.6, 0.5]}}, "backward": {"rev-vdW-DF2_zero_point_change_to_the_top_eV": -0.01, "rev-vdW-DF2_prefactor_over_the_top_at_300_°C_per_s": "4.3e+12", "log10_rate_constant_per_s": {"rev-vdW-DF2": [3.8, 5.4, 6.5], "r²SCAN+rVV10": [2.9, 4.6, 5.8], "optB88-vdW": [3.5, 5.1, 6.2], "RPBE": [3.8, 5.4, 6.5], "range": [0.9, 0.8, 0.7], "range_without_RPBE": [0.9, 0.8, 0.7]}}}, "in_rev-vdW-DF2": {"apart": {"CH2CHCH2*": "C to 1 Mo; C to 2 Mo (×2)", "CH2CCH2*": "C to 2 Mo; C to 3 Mo; C to 1 Mo", "H*": "H to 2 Mo"}, "along_the_path": {"before": {"eV_against_the_top_on_the_structures_mesh": -0.74, "parting_C4–H5_Å": 1.1, "bonded": "C to 1 Mo; C to 2 Mo (×2)"}, "top": {"eV_against_the_top_on_the_structures_mesh": 0.0, "parting_C4–H5_Å": 1.71, "bonded": "C to 1 Mo; C to 2 Mo (×2); H to 2 Mo"}, "after": {"eV_against_the_top_on_the_structures_mesh": -0.42, "parting_C4–H5_Å": 2.75, "bonded": "C to 1 Mo; C to 2 Mo (×2); H to 3 Mo"}}, "at_the_top": {"bonds_to_the_slab_Å": {"C1–Mo(s)": [2.3], "C4–Mo(s)": [2.12, 2.26], "H5–Mo(s)": [1.83, 1.96], "C6–Mo(s)": [2.27, 2.4]}, "own_bonds_Å": {"C1–H2": 1.09, "C1–H3": 1.1, "C1–C4": 1.39, "C4–C6": 1.47, "C6–H7": 1.1, "C6–H8": 1.11}, "bader_charge_e": -1.1, "bader_charges_e": {"C1": -0.22, "H2": 0.04, "H3": 0.04, "C4": -0.39, "H5": -0.27, "C6": -0.36, "H7": 0.02, "H8": 0.03}, "work_function_eV": {"clean": 4.27, "with_it": 4.08}, "d_band_centre_of_the_bonded_atoms_when_clean_eV": -0.12, "largest_move_of_a_slab_atom_Å": 0.3, "wavenumbers_cm-1": "212i 163 199 239 315 345 393 481 508 569 745 803 866 881 1022 1050 1312 1339 1394 1445 2810 2936 2941 3065", "structure_Å": "C1 0.00 0.00 2.26; H2 -0.21 0.51 3.21; H3 1.01 -0.44 2.16; C4 -1.03 -0.43 1.44; H5 -0.72 -2.04 0.93; C6 -2.49 -0.46 1.62; H7 -2.80 -1.15 2.42; H8 -2.91 0.56 1.75; Mo(s) 0.26 0.93 0.18; Mo(s) -1.56 -1.20 -0.46; Mo(s) -0.70 -3.77 0.02; Mo(s) -4.11 -0.69 0.05"}}, "run_times": ["a search for a fragment's poses with the learned potential PET-MAD (92 atoms): 425 s on 16 vCPUs (AMD EPYC).", "a search for a step's saddles with the learned potential PET-MAD (92 atoms): 451 s on 16 vCPUs (Intel Xeon).", "rev-vdW-DF2 search for a saddle and its ends in our DFT code, with the learned potential PET-MAD choosing the steps (92 atoms): 1,804 s on 16 vCPUs (Intel Xeon).", "rev-vdW-DF2 relaxation of a slab in our DFT code (84 atoms): 71 s on 16 vCPUs (Intel Xeon).", "rev-vdW-DF2 single point on a slab in our DFT code, with a search for lower electronic states, 3 runs (84 to 92 atoms): 55 to 929 s each on 16 vCPUs (AMD EPYC, Intel Xeon).", "r²SCAN+rVV10 single point on a slab in our DFT code, with a search for lower electronic states, 2 runs (84 to 92 atoms): 183 to 248 s each on 16 vCPUs (AMD EPYC).", "optB88-vdW single point on a slab in our DFT code, with a search for lower electronic states, 2 runs (84 to 92 atoms): 81 to 87 s each on 16 vCPUs (AMD EPYC, Intel Xeon).", "RPBE single point on a slab in our DFT code, with a search for lower electronic states, 2 runs (84 to 92 atoms): 68 to 168 s each on 16 vCPUs (Intel Xeon).", "searches for saddles and their ends with a learned potential, and not DFT (92 atoms): 25 s on one shared H100.", "rev-vdW-DF2 force constants of an adsorbate by finite differences in our DFT code, 2 runs (92 atoms): 540 to 1,677 s each on 16 vCPUs (AMD EPYC, Intel Xeon)."]}